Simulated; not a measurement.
{"material": "Re(0001) on HfSiO₄(101) (zircon structure)", "family": "metal films on oxides and halides", "design": {"metal": "Re(0001)", "substrate": "HfSiO4(101)"}, "interface": "Re(0001) on HfSiO₄(101) (zircon structure)", "metal_structure": "hcp", "model": "A clean film on a clean face, at 0 K. It is strained to a common cell with at least six of its atoms to a layer, and never to a smaller one or a multiple of that, even where the two lattices match, so it usually meets the face at many different sites. The work of adhesion is the work to part them, or twice the metal's surface energy if that is less. The contact angle follows from it by the Young–Dupré equation.", "method": "r²SCAN+rVV10 with PAW at 450 eV, in the DFT code. The learned potential PET-MAD searched for the face's reconstruction and the film's placing, and DFT relaxed the lowest that it found, with the ceramic's lower half held and the film's outer layers rigid. There is no dipole correction. Each material's crystal and surface energy, and an insulator's band edges, were calculated once beforehand, and aren't among this design's timed runs.", "check_against_measurements": {"summary": "The work of adhesion was compared with published wetting, mostly read at second hand (Harding 1970, Ogino 1973, Li 1992, Gladkikh 2015, and others). Nearly all is of liquid drops, whose works were divided by 0.78, the median ratio of the liquids' measured tensions to the calculated surface energies. On 46 pairs, changes were 0.73 J/m² off, against 0.84 for predicting none, but changes of substrate alone were no better than predicting none, and Fe, Co and Ni on silica came out about 1 J/m² too low. So the least change is supported only for a change of metal. A single contact angle, fitted to all pairs, does better, at 0.60. Pairs that reacted in the laboratory were left out, though some are allowed here, such as Ti on MgO. The angle was not scored, and the height and the barrier are unchecked. Three pairs that were found later, on Y₂O₃ and BaTiO₃, were missed by 0.4 to 0.6 J/m², and leave those figures nearly as they are. Only 16 of the listed crystals were compared, so the rest are unchecked, as are films of Sb, Bi and compounds.", "properties": {"work of adhesion": {"bar": "missed, with an error in a change of 0.73 J/m² where at most 0.45 was allowed, and 73% of signs right where 80% were needed", "least_change_taken_as_resolved": "0.8 J/m²"}}, "failed": {"a work of adhesion's change between two substrates": "an error in a change of 0.68 J/m², against a bar of 0.45 and 0.60 for predicting no change"}}, "work_of_adhesion_J_per_m2": 1.29, "work_to_part_J_per_m2": 1.29, "work_to_part_before_sides_relax_J_per_m2": 2.11, "work_to_part_by_PET_MAD_J_per_m2": 1.04, "contact_angle_degrees": 127, "metal_surface_energy_J_per_m2": 3.21, "ceramic_surface_energy_mean_of_both_faces_J_per_m2": 2.01, "first_layer_above_highest_ceramic_atom_angstrom": 2.35, "first_layer_to_nearest_ceramic_atom": {"Re–Hf": {"least_angstrom": 2.75, "mean_angstrom": 3.25}, "Re–O": {"least_angstrom": 2.15, "mean_angstrom": 2.86}, "Re–Si": {"least_angstrom": 2.79, "mean_angstrom": 3.85}}, "area_angstrom2": 87.4, "film_principal_strains": [0.0098, -0.058], "angle_as_laid_between_film_shortest_in_plane_bond_and_face_shortest_repeat_degrees": 0.0, "k_mesh": [5, 2, 1], "electron_barrier_with_HSE06_edges_eV": 3.5, "ceramic_HSE06_gap_on_its_mesh_eV": 7.3, "barrier_range_over_the_middle_atoms_eV": 0.95, "barrier_definition": "The bulk's HSE06 conduction edge, lined up on the electrostatic potential at the slab's middle atoms, less the slab's r²SCAN+rVV10 Fermi level. The range is the span of those atoms' line-ups. That span is between single sites of a thin, relaxed slab, and isn't the mean's error. In 101 test designs the innermost atoms alone moved the mean by at most about 0.25 eV.", "bulk_HSE06_and_r2SCAN_edges_seconds_on_16_CPUs": 36, "structure_relaxed_by_PET_MAD": {"cell_angstrom": [[5.518, 0.0, 0.0], [0.684, 15.834, 0.0], [0.0, 0.0, 27.433]], "elements": ["Hf", "Hf", "Hf", "O", "O", "O", "O", "O", "O", "O", "O", "O", "O", "O", "O", "Si", "Si", "Si", "Si", "Si", "Si", "O", "O", "O", "O", "O", "O", "O", "O", "O", "O", "O", "O", "Hf", "Hf", "Hf", "Hf", "Hf", "Hf", "O", "O", "O", "O", "O", "O", "O", "O", "O", "O", "O", "O", "Si", "Si", "Si", "Si", "Si", "Si", "O", "O", "O", "O", "O", "O", "O", "O", "O", "O", "O", "O", "Hf", "Hf", "Hf", "Re", "Re", "Re", "Re", "Re", "Re", "Re", "Re", "Re", "Re", "Re", "Re", "Re", "Re", "Re", "Re", "Re", "Re", "Re", "Re", "Re", "Re", "Re", "Re", "Re", "Re", "Re", "Re", "Re", "Re", "Re", "Re", "Re", "Re", "Re", "Re", "Re", "Re", "Re", "Re", "Re", "Re", "Re", "Re", "Re", "Re", "Re", "Re", "Re", "Re", "Re", "Re", "Re", "Re", "Re", "Re"], "positions_angstrom": [[0.787, 1.461, 5.626], [4.694, 6.739, 5.626], [3.083, 12.017, 5.626], [1.772, 3.197, 5.501], [5.679, 8.475, 5.501], [4.068, 13.753, 5.501], [3.321, 5.29, 5.5], [1.71, 10.568, 5.5], [4.933, 0.012, 5.5], [4.683, 2.662, 5.895], [3.071, 7.94, 5.895], [1.46, 13.218, 5.895], [2.343, 0.309, 6.289], [0.731, 5.587, 6.289], [4.638, 10.865, 6.289], [2.073, 4.594, 6.246], [0.462, 9.872, 6.246], [4.368, 15.15, 6.246], [4.738, 2.62, 7.476], [3.127, 7.898, 7.476], [1.516, 13.176, 7.476], [0.556, 1.631, 7.64], [4.463, 6.909, 7.64], [2.851, 12.187, 7.64], [2.191, 4.507, 7.919], [0.579, 9.785, 7.919], [4.486, 15.063, 7.919], [3.47, 2.039, 8.279], [1.858, 7.317, 8.279], [5.765, 12.595, 8.279], [4.924, 4.003, 8.279], [3.313, 9.281, 8.279], [1.701, 14.559, 8.279], [2.064, 0.515, 8.593], [0.452, 5.793, 8.593], [4.359, 11.071, 8.593], [3.121, 3.805, 9.623], [1.554, 9.071, 9.642], [5.469, 14.347, 9.624], [0.308, 0.308, 10.043], [4.19, 5.555, 9.988], [2.611, 10.868, 9.98], [1.743, 2.283, 10.031], [5.678, 7.512, 10.07], [4.082, 12.825, 9.998], [1.398, 5.074, 10.398], [5.328, 10.348, 10.398], [3.738, 15.624, 10.335], [4.596, 2.68, 10.662], [3.079, 7.976, 10.634], [1.469, 13.24, 10.658], [0.434, 1.732, 10.812], [4.338, 6.949, 10.79], [2.788, 12.259, 10.779], [1.454, 5.047, 12.056], [5.58, 10.193, 12.015], [3.894, 15.484, 11.947], [2.762, 4.07, 12.151], [1.425, 9.326, 11.88], [5.196, 14.509, 11.95], [0.511, 1.728, 12.414], [4.277, 6.756, 12.386], [2.909, 12.209, 12.374], [0.161, 4.427, 12.854], [4.487, 9.403, 12.909], [2.624, 14.946, 12.826], [3.391, 0.998, 12.854], [1.547, 6.488, 12.835], [5.835, 11.538, 12.895], [4.329, 2.913, 12.754], [2.827, 8.133, 12.771], [1.204, 13.368, 12.756], [8.86, 15.852, 14.701], [6.076, 15.88, 15.249], [7.568, 13.688, 15.404], [8.968, 11.424, 15.245], [4.751, 13.668, 15.313], [6.208, 11.391, 15.101], [7.673, 9.151, 15.317], [9.389, 6.761, 15.246], [4.913, 9.127, 15.089], [6.632, 6.807, 15.037], [8.057, 4.504, 15.252], [5.304, 4.532, 15.069], [7.378, 18.086, 15.254], [4.586, 18.047, 15.39], [7.495, 16.578, 17.38], [4.708, 16.57, 17.473], [6.163, 14.34, 17.503], [7.647, 12.056, 17.44], [8.952, 14.357, 17.49], [4.893, 12.066, 17.4], [6.338, 9.839, 17.412], [7.875, 7.525, 17.402], [9.156, 9.801, 17.397], [5.142, 7.563, 17.37], [6.58, 5.303, 17.302], [9.381, 5.276, 17.413], [6.016, 18.869, 17.427], [8.73, 18.875, 17.48], [8.87, 15.862, 19.708], [6.111, 15.862, 19.708], [7.59, 13.6, 19.708], [9.069, 11.338, 19.708], [4.83, 13.6, 19.708], [6.309, 11.338, 19.708], [7.788, 9.076, 19.708], [9.267, 6.814, 19.708], [5.029, 9.076, 19.708], [6.508, 6.814, 19.708], [7.987, 4.552, 19.708], [5.228, 4.552, 19.708], [7.391, 18.124, 19.708], [4.632, 18.124, 19.708], [7.457, 16.616, 21.933], [4.698, 16.616, 21.933], [6.177, 14.354, 21.933], [7.656, 12.092, 21.933], [8.936, 14.354, 21.933], [4.897, 12.092, 21.933], [6.376, 9.83, 21.933], [7.855, 7.568, 21.933], [9.135, 9.83, 21.933], [5.096, 7.568, 21.933], [6.574, 5.306, 21.933], [9.334, 5.306, 21.933], [5.978, 18.878, 21.933], [8.737, 18.878, 21.933]]}, "structure_relaxed_by_DFT": {"cell_angstrom": [[5.518, 0.0, 0.0], [0.684, 15.834, 0.0], [0.0, 0.0, 27.433]], "elements": ["Hf", "Hf", "Hf", "O", "O", "O", "O", "O", "O", "O", "O", "O", "O", "O", "O", "Si", "Si", "Si", "Si", "Si", "Si", "O", "O", "O", "O", "O", "O", "O", "O", "O", "O", "O", "O", "Hf", "Hf", "Hf", "Hf", "Hf", "Hf", "O", "O", "O", "O", "O", "O", "O", "O", "O", "O", "O", "O", "Si", "Si", "Si", "Si", "Si", "Si", "O", "O", "O", "O", "O", "O", "O", "O", "O", "O", "O", "O", "Hf", "Hf", "Hf", "Re", "Re", "Re", "Re", "Re", "Re", "Re", "Re", "Re", "Re", "Re", "Re", "Re", "Re", "Re", "Re", "Re", "Re", "Re", "Re", "Re", "Re", "Re", "Re", "Re", "Re", "Re", "Re", "Re", "Re", "Re", "Re", "Re", "Re", "Re", "Re", "Re", "Re", "Re", "Re", "Re", "Re", "Re", "Re", "Re", "Re", "Re", "Re", "Re", "Re", "Re", "Re", "Re", "Re", "Re", "Re"], "positions_angstrom": [[0.787, 1.461, 5.626], [4.694, 6.739, 5.626], [3.083, 12.017, 5.626], [1.772, 3.197, 5.501], [5.679, 8.475, 5.501], [4.068, 13.753, 5.501], [3.321, 5.29, 5.5], [1.71, 10.568, 5.5], [4.933, 0.012, 5.5], [4.683, 2.662, 5.895], [3.071, 7.94, 5.895], [1.46, 13.218, 5.895], [2.343, 0.309, 6.289], [0.731, 5.587, 6.289], [4.638, 10.865, 6.289], [2.073, 4.594, 6.246], [0.462, 9.872, 6.246], [4.368, 15.15, 6.246], [4.738, 2.62, 7.476], [3.127, 7.898, 7.476], [1.516, 13.176, 7.476], [0.556, 1.631, 7.64], [4.463, 6.909, 7.64], [2.851, 12.187, 7.64], [2.191, 4.507, 7.919], [0.579, 9.785, 7.919], [4.486, 15.063, 7.919], [3.47, 2.039, 8.279], [1.858, 7.317, 8.279], [5.765, 12.595, 8.279], [4.924, 4.003, 8.279], [3.313, 9.281, 8.279], [1.701, 14.559, 8.279], [2.064, 0.515, 8.593], [0.452, 5.793, 8.593], [4.359, 11.071, 8.593], [3.127, 3.804, 9.654], [1.557, 9.066, 9.659], [5.488, 14.329, 9.63], [0.313, 0.306, 10.02], [4.186, 5.568, 9.98], [2.619, 10.861, 9.978], [1.743, 2.272, 10.019], [5.671, 7.521, 10.053], [4.078, 12.818, 9.984], [1.379, 5.076, 10.378], [5.336, 10.364, 10.386], [3.753, 15.606, 10.274], [4.604, 2.683, 10.648], [3.07, 7.973, 10.63], [1.474, 13.228, 10.652], [0.428, 1.728, 10.799], [4.34, 6.957, 10.795], [2.789, 12.254, 10.781], [1.467, 5.028, 12.038], [5.577, 10.214, 12.013], [3.926, 15.475, 11.87], [2.793, 4.051, 12.05], [1.414, 9.322, 11.88], [5.226, 14.503, 11.887], [0.488, 1.698, 12.399], [4.296, 6.793, 12.393], [2.905, 12.209, 12.377], [0.187, 4.388, 12.83], [4.454, 9.434, 12.87], [2.66, 14.925, 12.73], [3.373, 1.007, 12.733], [1.61, 6.46, 12.806], [5.835, 11.573, 12.868], [4.337, 2.904, 12.78], [2.825, 8.147, 12.783], [1.226, 13.377, 12.786], [8.798, 15.884, 14.55], [6.053, 15.898, 15.207], [7.523, 13.749, 15.455], [8.951, 11.454, 15.275], [4.724, 13.731, 15.374], [6.2, 11.434, 15.165], [7.662, 9.146, 15.349], [9.374, 6.771, 15.285], [4.908, 9.145, 15.119], [6.616, 6.803, 15.101], [8.052, 4.483, 15.31], [5.296, 4.518, 15.168], [7.401, 18.059, 15.272], [4.608, 18.031, 15.406], [7.495, 16.568, 17.368], [4.697, 16.56, 17.451], [6.161, 14.337, 17.514], [7.644, 12.072, 17.432], [8.938, 14.364, 17.504], [4.881, 12.076, 17.405], [6.329, 9.848, 17.384], [7.886, 7.544, 17.39], [9.149, 9.817, 17.392], [5.144, 7.568, 17.336], [6.591, 5.304, 17.335], [9.383, 5.282, 17.408], [6.01, 18.856, 17.42], [8.748, 18.865, 17.47], [8.852, 15.87, 19.741], [6.093, 15.87, 19.741], [7.572, 13.608, 19.741], [9.051, 11.346, 19.741], [4.813, 13.608, 19.741], [6.292, 11.346, 19.741], [7.771, 9.084, 19.741], [9.25, 6.822, 19.741], [5.012, 9.084, 19.741], [6.49, 6.822, 19.741], [7.97, 4.56, 19.741], [5.21, 4.56, 19.741], [7.373, 18.132, 19.741], [4.614, 18.132, 19.741], [7.44, 16.624, 21.966], [4.68, 16.624, 21.966], [6.159, 14.362, 21.966], [7.638, 12.1, 21.966], [8.918, 14.362, 21.966], [4.879, 12.1, 21.966], [6.358, 9.838, 21.966], [7.837, 7.576, 21.966], [9.117, 9.838, 21.966], [5.078, 7.576, 21.966], [6.557, 5.314, 21.966], [9.316, 5.314, 21.966], [5.961, 18.886, 21.966], [8.72, 18.886, 21.966]]}, "run_times": ["search of a film's placings with PET-MAD (128 atoms): 120 s on 16 vCPUs (AMD EPYC).", "r²SCAN+rVV10 relaxation of a slab, 5 runs (56 to 128 atoms): 64 to 513 s each on 16 vCPUs (AMD EPYC, Intel Xeon).", "r²SCAN+rVV10 levels of a slab (128 atoms): 169 s on 16 vCPUs (AMD EPYC)."]}